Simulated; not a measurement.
{"formula": "SrPt2Al5", "space_group": "Immm", "property": "plasma frequency and Fermi velocity", "method": {"name": "r²SCAN", "program": "The DFT code and BoltzTraP2 26.3.1", "known_error": "In our tests on 28 metals, its plasma frequencies missed the measured ones by 13% in the median and were mostly too high, most of all in the magnets Fe and FeSn, at 1.7 and 2.6 times the measured."}, "notes": ["BoltzTraP2 interpolated the bands from 244 irreducible k-points. The sums over the Fermi surface are at 300 K, without spin–orbit coupling. The plasma frequency is Drude's, unscreened. All electrons are taken to have one mean free path λ, which isn't calculated. Correlations that make electrons heavier are left out."], "values": {"plasma_frequency_eV": 4.8, "rms_fermi_velocity_1e5_m_per_s": 7.59, "resistivity_times_mean_free_path_1e-16_ohm_m2": 17.9, "lowest_plasma_frequency_eV": 4.19, "highest_plasma_frequency_eV": 5.54, "resistivity_times_mean_free_path_along_best_axis_1e-16_ohm_m2": 13.8, "resistivity_times_mean_free_path_along_worst_axis_1e-16_ohm_m2": 22.0}, "structure": {"cell": {"a": 4.112, "b": 7.338, "c": 10.077}, "sites": [["Sr", "2a", 0, 0, 0], ["Pt", "4j", 0.5, 0, 0.2629], ["Al", "2d", 0.5, 0, 0.5], ["Al", "8l", 0, 0.189, 0.3419]], "relaxed_in": "r²SCAN", "starting_structure": "a calculated one, made by putting other elements into a structure from the Materials Project or the Crystallography Open Database and relaxing it with the learned potential PET-OMat"}, "ground_state": {"method": "r²SCAN", "program": "dft", "energy_above_hull_meV_per_atom": 15, "magnetic_order": "none"}, "notes_on_the_results": {"notes": ["The plasma frequency is 5.54 eV along a, 4.57 along c and 4.19 along b, with a root mean square of 4.80. On their own k-mesh, these sums have 0.29 states per eV and atom at the Fermi level.", "The resistivity times λ is 13.8 × 10⁻¹⁶ Ω m² along a, 20.3 along c and 22.0 along b, with a harmonic mean of 17.9."]}, "run_times": {"this_property": ["r²SCAN single point with band energies (8 atoms, 288 k-points, bands at 98 k-points): 15 s on 4 vCPUs (AMD EPYC).", "r²SCAN single point with band energies, 2 runs (8 atoms, 288 k-points): 11 s (bands at 244 k-points) and 11 s (bands at 320 k-points) on 16 vCPUs (AMD EPYC).", "BoltzTraP2, band interpolation and Boltzmann transport, 2 runs (8 atoms): 8 s (4 bands, 98 irreducible k-points) and 8 s (5 bands, 244 irreducible k-points) on 4 vCPUs (AMD EPYC).", "Together these used 7.9 vCPU-minutes."]}}